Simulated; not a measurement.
{"formula": "Li2W2O7", "space_group": "P-1", "property": "band gap", "method": {"name": "HSE06, without phonons or spin–orbit coupling, but for the values that name the coupling", "program": "dft"}, "notes": ["HSE06's band edges were sought on its k-mesh, at points where the ground state's bands lie at or near their edges, and where its own levels pointed to a narrower gap. So a place that symmetry doesn't fix is usually taken from those bands, and is only rough.", "The change that spin–orbit coupling makes to the gap is from HSE06 made self-consistent with it.", "Coordinates of k are in the reciprocal axes of the conventional cell."], "structure": {"cell": {"a": 5.06, "b": 7.05, "c": 8.33, "alpha": 69.66, "beta": 77.45, "gamma": 84.83}, "sites": [["Li", "2i", 0.1409, 0.5024, 0.2667], ["Li", "2i", 0.3094, 0.2393, 0.9046], ["W", "2i", 0.1873, 0.9508, 0.3354], ["W", "2i", 0.3017, 0.7465, 0.822], ["O", "2i", 0.0497, 0.1065, 0.1323], ["O", "2i", 0.0798, 0.7119, 0.3679], ["O", "2i", 0.1789, 0.5216, 0.8201], ["O", "2i", 0.1801, 0.9144, 0.5749], ["O", "2i", 0.353, 0.2523, 0.2999], ["O", "2i", 0.3554, 0.6868, 0.0362], ["O", "2i", 0.4608, 0.0622, 0.766]], "relaxed_in": "r²SCAN", "starting_structure": "a measured one from the Crystallography Open Database"}, "values": {"band_gap_eV": 5.13, "gap_type": "indirect", "valence_top_at": "zone-boundary point k = (0.5, 0.5, 0)", "conduction_bottom_at": "zone-boundary point k = (0.5, 0.5, 0.5)", "least_direct_gap_eV": 5.2, "least_direct_gap_at": "near k = (0.44, 0.33, 0.2)", "band_gap_with_spin_orbit_eV": 5.11, "least_direct_gap_with_spin_orbit_eV": 5.18}, "measured": ["Measured: band gap 4.03 eV (powder, UV-Vis diffuse reflectance).", "Measured: optical gap 4.03 eV (powder, absorption onset in UV-Vis diffuse reflectance)."], "ground_state": {"method": "r²SCAN", "program": "dft", "energy_above_hull_meV_per_atom": 0, "band_gap_eV": 4.06, "band_gap_with_spin_orbit_eV": 4.03, "magnetic_order": "none"}, "notes_on_the_results": {"on_the_method": {"known_error": "In our tests on 35 oxides of early transition metals to which it gave over 4 eV, HSE06's gap was always wider than the measured one, mostly an edge of absorption, by 1.0 eV on average."}}, "run_times": {"this_property": ["HSE06 single point with band energies, 2 runs (22 atoms): 13 s (18 k-points, bands at 3 k-points) and 24 s (24 k-points, bands at 6 k-points) on 16 vCPUs (AMD EPYC).", "HSE06+SOC single point with band energies (22 atoms, 18 k-points, bands at 3 k-points): 4.1 min on 16 vCPUs (Intel Xeon).", "Together these used 76 vCPU-minutes."]}}